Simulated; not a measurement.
{"formula": "Rb3CeAc2O6", "space_group": "C2/m", "property": "refractive index and optical absorption", "method": {"name": "r²SCAN+U by independent particles, moved to HSE06's gap, without excitons, local fields, phonons or spin–orbit coupling", "program": "dft", "known_error": "We have no test on magnets, and in our tests on 54 other crystals with direct gaps over 1.2 eV, it missed the refractive index measured below the gap by 3% on average."}, "notes": ["Spin–orbit coupling, which is left out, splits a partly filled f shell, and may change the gap and this spectrum markedly.", "The onsets share the error of HSE06's gap. We have no test on such magnets, and in our tests on 44 magnetic insulators of 3d metals HSE06 missed the measured gap by 0.7 eV on average.", "The remaining notes are on the crystal's structure and ground state.", "In our tests on UO₂, CeO₂ and CeF₃, the gap in r²SCAN+U was about 1 to 3 eV too narrow (against the measured gaps in Chen and Kaltsoyannis, J. Phys. Chem. C 126, 11426, 2022; Lukens et al., Chemical Science, 2023; and Itoh et al., Journal of Luminescence, 2009).", "r²SCAN+U can choose the wrong magnetic order, or give one to a crystal that really has none."], "caution": "Some of these results are doubtful; see the notes after them.", "structure": {"cell": {"a": 6.599, "b": 11.431, "c": 6.922, "beta": 108.5}, "sites": [["Rb", "2a", 0, 0, 0], ["Rb", "4g", 0, 0.3367, 0], ["Ce", "2d", 0, 0.5, 0.5], ["Ac", "4h", 0, 0.1669, 0.5], ["O", "4i", 0.2393, 0, 0.6846], ["O", "8j", 0.2227, 0.339, 0.6851]], "relaxed_in": "r²SCAN+U (U = 1 eV on Ce)", "starting_structure": "a calculated one from the Alexandria database"}, "values": {"refractive_index_at_long_wavelengths": 1.83, "electronic_permittivity": 3.35, "refractive_index_at_589_nm": 1.87, "refractive_index_at_589_nm_by_polarisation": {"perpendicular to the ab plane": 1.82, "along a": 1.89, "along b": 1.89}, "birefringence_at_long_wavelengths": 0.065, "birefringence_at_589_nm": 0.067, "abbe_number": null, "onset_of_direct_absorption_at_1_per_μm_eV": 3.33, "onset_above_band_gap_eV": 0.97, "onset_of_direct_absorption_at_10_per_μm_eV": 5.67, "direct_absorption_at_589_nm_per_μm": 0, "efficiency_of_an_ideal_solar_cell_0.5_μm_thick_by_direct_absorption_percent": 5.8}, "ground_state": {"method": "r²SCAN+U", "program": "dft", "energy_above_hull_meV_per_atom": 4, "magnetic_order": "ferromagnetic", "kind_of_order_is_decided_in_this_method": false}, "notes_on_the_results": {"notes": ["Every transition is moved up by 1.31 eV, which makes the least direct gap 2.36 eV, as in HSE06. That is also its band gap.", "The transition across r²SCAN+U's least direct gap, at Γ, is weak: its Kane energy 2|p|²/m is 0.02 eV, as a mean over polarisations. No transition at that point up to 3.0 eV higher has a mean Kane energy of 1 eV.", "Direct absorption that is under 1 per μm, but can still matter in a thick piece, begins at the least direct gap of 2.36 eV.", "Some polarisation reaches 1 per μm at 3.12 eV, and at 3.38 eV all of them do, a spread of 0.27 eV. The first polarisation lies at 6° from c and the last along b, 90° apart.", "Up to 9 eV, the mean ε₂, smoothed by 0.1 eV, has peaks of 0.16 at 3.5 eV and 3.2 at 7.6 eV.", "The mean index rises by 0.0316 from 656 to 486 nm, for an Abbe number of 27.4, which doesn't count, since the crystal absorbs at or near those wavelengths.", "Sunlight (AM1.5G) offers 8.0 mA/cm² above the band gap of 2.36 eV, of which a film 500 nm thick on a mirror, with no reflection at its front, absorbs 3.1. With only the radiative loss of a perfect absorber with that gap, a film's efficiency would be 5.8%. That is as uncertain as the absorption near the edge.", "The shift exceeds the gap that it corrects, so the strength of the absorption near the edge is uncertain. Where that absorption is strong, the index is uncertain too, even at long wavelengths. In a magnet one shift for all transitions is crude, and those within an ion's own shell, which colour many such crystals, are missing. r²SCAN+U misplaces the f levels of Ce, so the transitions from or to them are unreliable.", "The remaining notes are on the crystal's structure and ground state.", "The magnetic order is undecided, since the lowest states are too close to rank with confidence."]}, "run_times": {"this_property": ["HSE06 single point with band energies (12 atoms, 30 k-points, bands at 4 k-points, spin-polarised): 8.4 min on 16 vCPUs (Intel Xeon).", "r²SCAN+U single point with independent-particle optics, 2 runs (12 atoms, 192 k-points, spin-polarised): 73 s (1 k-point for the optics, 54 empty bands) and 14 min (84 empty bands, k·p interpolation between the k-points) on 16 vCPUs (Intel Xeon).", "Together these used 6.3 vCPU-hours."]}}